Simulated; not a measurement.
{"formula": "CoPd3", "space_group": "Pm-3m", "property": "optical response and colour of a metal", "method": {"name": "r²SCAN", "program": "dft", "known_error": "In our tests on 21 metals, its reflectance near 633 nm missed the measured one by 4 percentage points in the median, but by 19 to 28 in copper, TiN and AuAl₂, and in an earlier test by 38 in VN."}, "notes": ["The spectrum is that of independent particles, without local fields or spin–orbit coupling. The free electrons' damping isn't calculated, but taken as 0.1 eV. The transitions between bands are smeared by 0.1 eV, and their lifetimes, which would smooth peaks and dips, are left out.", "A reflectance is a flat surface's at normal incidence, and the colour is that of its mirror reflection in daylight. They and ε are means over polarisations. The film is free-standing and has that mean ε, and the sunlight is AM1.5G. The sphere is far smaller than the wavelength, and a value for a range is a mean over photon energy.", "These are the figures of the magnetic order that is given, and can change much with that order. The plasma energy and colour can be far off if the moments are false.", "The lowest plasmon is taken as the first energy at which ε₁ rises through zero with an ε₂ under 2, or under 5 if that zero is sharp. The strongest peak of energy loss can lie far higher.", "The remaining notes are on the crystal's structure and ground state.", "r²SCAN puts the magnetic metals Cr, Fe and Co too low in energy beside many of their compounds, so one that has been made can seem unstable, most of all where that element is among its competing phases.", "r²SCAN can give a metal moments that are too large, or that the real one lacks, and can choose the wrong order."], "caution": "The crystal's structure or ground state is in some doubt; see the notes after the results.", "values": {"unscreened_plasma_energy_of_free_electrons_eV": 6.26, "lowest_plasmon_eV": 7.73, "interband_onset_eV": null, "reflectance_percent": {"450 nm": 66, "550 nm": 65, "633 nm": 68, "650 nm": 69}, "permittivity_at_633_nm": {"ε1": -13, "ε2": 23}, "interband_ε2": {"0.5 eV": 35, "0.75 eV": 26, "1 eV": 41, "1.25 eV": 41, "1.5 eV": 34, "2 eV": 21, "3 eV": 12, "5 eV": 5.1}, "plasmonic_quality_−ε1/ε2_at_633_nm": 0.56, "colour_CIELAB": {"L*": 85, "a*": 2, "b*": 0, "C*": 2}, "sunlight_absorbed_by_an_opaque_piece_percent": 30, "daylight_through_a_10_nm_film_percent": 20, "absorption_of_a_small_sphere_in_water_um2_per_um3": {"400 to 700 nm": 14, "700 to 1350 nm": 3.6}, "mean_interband_ε2_from_800_to_2500_nm": 36}, "structure": {"cell": {"a": 3.847}, "sites": [["Co", "1a", 0, 0, 0], ["Pd", "3c", 0, 0.5, 0.5]], "relaxed_in": "r²SCAN", "starting_structure": "a calculated one from the Materials Project"}, "ground_state": {"method": "r²SCAN", "program": "dft", "energy_above_hull_meV_per_atom": 30, "magnetic_order": "ferromagnetic"}, "notes_on_the_results": {"notes": ["With the transitions between bands, the lowest plasmon lies at 7.73 eV, where the mean ε₁ rises through zero and ε₂, with the free electrons' part, is 1.9.", "Up to 8 eV, the mean ε₂ of the transitions between bands has a local peak of 42 at 1.2 eV. It is already over 1 at 0.3 eV, the lowest energy that is looked at, so no onset is given. A clear window, in which it stays under 1 just above the plasmon, is looked for only where the plasmon lies under 5 eV.", "The absorption of a small sphere of it in water has no strong, clear peak between 0.5 and 5 eV, but rises to 100 μm² per μm³ by 5 eV. The sphere's plasmon needs ε₁ near −3.5 and a small ε₂.", "The remaining notes are on the crystal's structure and ground state.", "Another structure of this formula, one from Alexandria in space group P4/mmm, lies 25 meV per atom below the crystal."]}, "run_times": {"this_property": ["r²SCAN single point with independent-particle optics (4 atoms, 3,456 k-points, 39 empty bands, spin-polarised): 14 min on 4 vCPUs (AMD EPYC)."]}}